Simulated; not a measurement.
{"formula": "AgZnPO4", "space_group": "I-4", "property": "band gap", "method": {"name": "HSE06, without phonons or spin–orbit coupling, but for the values that name the coupling", "program": "dft", "known_error": "In our tests on 80 compounds of Cu or Ag, HSE06 missed the measured gap by 0.35 eV on average, and was usually too narrow."}, "notes": ["HSE06's band edges were sought on its k-mesh, at points where the ground state's bands lie at or near their edges, and where its own levels pointed to a narrower gap. So a place that symmetry doesn't fix is usually taken from those bands, and is only rough.", "Coordinates of k are in the reciprocal axes of the conventional cell."], "structure": {"cell": {"a": 5.139, "c": 7.519}, "sites": [["Ag", "2a", 0, 0, 0], ["Zn", "2b", 0, 0, 0.5], ["P", "2c", 0, 0.5, 0.25], ["O", "8g", 0.1371, 0.2923, 0.3649]], "relaxed_in": "r²SCAN", "starting_structure": "a calculated one from the Alexandria database"}, "values": {"band_gap_eV": 3.78, "gap_type": "indirect", "valence_top_at": "near k = (0.28, 0.16, 0.96)", "conduction_bottom_at": "Γ", "least_direct_gap_eV": 4.31, "least_direct_gap_at": "Γ", "band_gap_with_spin_orbit_eV": 3.72}, "ground_state": {"method": "r²SCAN", "program": "dft", "energy_above_hull_meV_per_atom": 9, "band_gap_eV": 2.4, "magnetic_order": "none"}, "notes_on_the_results": {"notes": ["The gap with spin–orbit coupling is HSE06's, less the 0.06 eV that the coupling takes from the gap in r²SCAN on this structure.", "The remaining notes are on the crystal's structure and ground state.", "The crystal lies 9 meV per atom above another structure of this formula, a measured one (COD 2228075) in space group P2_1/c."]}, "run_times": {"this_property": ["HSE06 single point with band energies (7 atoms, 5×5×5 k-mesh, bands at 5 k-points): 19 s on 16 vCPUs (Intel Xeon).", "r²SCAN+SOC single point with band energies (7 atoms, 5×5×5 k-mesh, with a search for the band edges over many further k-points): 12 s on 16 vCPUs (Intel Xeon).", "Together these used 8.3 vCPU-minutes.", "Of these, the runs added for a study of the band edges with spin–orbit coupling (methods run: r²SCAN+SOC) used 3.2 vCPU-minutes.", "A calculation may also rest on runs that weren't added for it."]}}